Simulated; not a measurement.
{"formula": "K2TiSi3O9", "space_group": "R3", "property": "spin–orbit splittings at the band edges", "method": {"name": "r²SCAN with spin–orbit coupling", "program": "dft", "known_error": "In our tests on 11 semiconductors with no atom heavier than tellurium, r²SCAN's split-off energies were typically 5% under the measured ones (in Carrier and Wei, arXiv:cond-mat/0403409), while its gaps are usually too narrow, and its spin splittings have had only one test against measurement (Sakano et al., arXiv:1205.3005)."}, "notes": ["The bands, and so the gap, were made self-consistent with spin–orbit coupling, with no atom moved.", "Coordinates of k are in the reciprocal axes of the conventional cell.", "The remaining notes are on the crystal's structure and ground state.", "In a wide-gap oxide of Ti, V, Nb, Ta, Mo or W, the gap in r²SCAN is typically 0 to 15% below the measured edge of absorption, by our tests."], "structure": {"cell": {"a": 10.049, "c": 14.774}, "sites": [["K", "3a", 0, 0, 0], ["K", "9b", 0.0054, 0.7733, 0.5002], ["Ti", "3a", 0, 0, 0.2759], ["Ti", "3a", 0, 0, 0.758], ["Si", "9b", 0.0696, 0.3445, 0.3305], ["Si", "9b", 0.1189, 0.35, 0.8298], ["O", "9b", 0.0325, 0.3564, 0.2235], ["O", "9b", 0.045, 0.1763, 0.3516], ["O", "9b", 0.0783, 0.8943, 0.8352], ["O", "9b", 0.0885, 0.3867, 0.7255], ["O", "9b", 0.179, 0.1272, 0.1967], ["O", "9b", 0.1848, 0.092, 0.6827]], "relaxed_in": "r²SCAN", "starting_structure": "a measured one from the Crystallography Open Database"}, "values": {"r²SCAN_gap_without_the_coupling_eV": 3.98, "r²SCAN_gap_with_the_coupling_eV": 3.97, "valence_top_at": "zone-boundary point k = (0.5, 0, 0.5)", "conduction_bottom_at": "near k = (0, 0, 0.25)", "valence_spin_splitting_meV": 0, "valence_spin_splitting_coefficient_α_eV_Å": "under 0.05", "conduction_spin_splitting_meV": 19, "conduction_spin_splitting_coefficient_α_eV_Å": 0.12}, "ground_state": {"method": "r²SCAN", "program": "dft", "energy_above_hull_meV_per_atom": 5, "magnetic_order": "none"}, "notes_on_the_results": {"notes": ["Without the coupling, neither edge is a threefold level that lies clear of the other bands, so no split-off energy is given.", "Spins at the valence edge: the band's two branches lie within 1 meV of each other. Near the zone-boundary point k = (0.5, 0, 0.5) they have no splitting that is linear in k, or one with a coefficient under 0.05 eV Å. The fit gives about 0.008, which is too small to be resolved here.", "Spins at the conduction edge: the band's two branches lie 19 meV apart. The edge lies 0.106 Å⁻¹ from Γ, where time reversal makes them meet, and 6.6 meV lower than the band there. Near Γ they part by 2αk, with a linear coefficient α of 0.12 eV Å along [0 0 1] and next to nothing across it. The spins keep mostly to one axis, along [0 0 1]. Their component along it makes up 100% of their squared length, with each direction of k weighted by its splitting squared. Rashba's pattern makes up 0% of the spins' squared length, with the same weights.", "The remaining notes are on the crystal's structure and ground state.", "The crystal lies 5 meV per atom above another structure of this formula, a measured one (COD 9007381) in space group P6_3/m."]}, "run_times": {"this_property": ["r²SCAN+SOC single point with band energies (30 atoms, 3×3×3 k-mesh, with a search for the band edges over many further k-points): 62 s on 16 vCPUs (AMD EPYC)."]}}